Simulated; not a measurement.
{"formula": "TaNb4Sb4", "space_group": "I4/m", "property": "orbital make-up of the electronic states", "method": {"name": "r²SCAN, with Löwdin's projections of the states", "program": "our DFT code", "known_error": "In our tests on 61 crystals, our DFT code and VASP agreed within 0.05 eV on a centre and 1 point on a share nine times in ten, but another choice of orbitals often changes a share by 10 to 60% of itself, and typically moves a centre by 0.1 eV, or by 0.3 for an early metal's d and 0.7 for a metal's p."}, "notes": ["Our DFT code projects the states on free atoms' orbitals, made orthogonal by Löwdin's method, and our own script averages over energy, so counts and shares are approximate.", "A shell's centre is the mean energy of the middle 80% of its filled states, over all its element's atoms, and its marks are the means around their 10% and 90% points. Its count includes its share of the bonds, so a formally empty shell has one too.", "Energies are from the Fermi level, and states are counted down to −17 eV. A shell may have gaps between its marks, so its centre is a mean and needn't be a level. Weight in a distant band can pull a mark far out, and the centre too.", "Densities of states are of both spins, and are converged to about 5%, except beside narrow peaks and in dips. Those at the Fermi level are averaged over about 0.1 eV, so beside a steep edge they take in its tail.", "The rest of the states lies in shells that aren't named, such as most elements' outer s, or in no orbital, as between the atoms. Most metals' empty p shells aren't projected on, so their neighbours' counts and shares take in part of that weight.", "These states are calculated without spin–orbit coupling, which would split Sb 5p and Ta 5d."], "values": {"filled_shells": {"Ta 5d": {"electrons_per_atom": 3.9, "centre_eV": -1.98, "lower_mark_eV": -4.6, "upper_mark_eV": -0.8}, "Nb 4d": {"electrons_per_atom": 4.5, "centre_eV": -2.17, "lower_mark_eV": -5.7, "upper_mark_eV": -0.6}, "Sb 5s": {"electrons_per_atom": 1.5, "centre_eV": -9.69, "lower_mark_eV": -11.0, "upper_mark_eV": -5.0}, "Sb 5p": {"electrons_per_atom": 3.3, "centre_eV": -3.3, "lower_mark_eV": -5.4, "upper_mark_eV": -1.4}}, "states_at_the_fermi_level_per_eV_per_atom": 0.43, "mean_states_per_eV_per_atom_in_ranges_from_the_fermi_level": {"−1.5 to 0 eV": 0.76, "−0.3 to 0 eV": 0.37, "0 to 0.3 eV": 0.43, "0 to 1.5 eV": 0.53}, "shares_at_the_fermi_level_percent": {"Nb 4d": 73, "Sb 5p": 11, "Ta 5d": 9, "Sb 5s": 1, "the rest": 5}, "states_at_the_fermi_level_per_eV_per_atom_of_its_element": {"Ta 5d": 0.35, "Nb 4d": 0.71, "Sb 5s": 0.014, "Sb 5p": 0.11}}, "structure": {"cell": {"a": 10.377, "c": 3.571}, "sites": [["Ta", "2a", 0, 0, 0], ["Nb", "8h", 0.3113, 0.3727, 0], ["Sb", "8h", 0.0538, 0.2917, 0]], "relaxed_in": "r²SCAN", "starting_structure": "a calculated one, made by putting other elements into a structure from the Materials Project or the Crystallography Open Database and relaxing it with the learned potential PET-OMat"}, "ground_state": {"method": "r²SCAN", "program": "our DFT code", "energy_above_hull_meV_per_atom": 0, "magnetic_order": "none"}, "notes_on_the_results": {"notes": ["Within 1.5 eV of the Fermi level the density of states, per eV and atom and averaged over about 0.1 eV, is highest (1.22) at −1.20 eV. Within 1.5 eV of the Fermi level it is lowest (0.36) at −0.15 eV."]}, "run_times": {"this_property": ["Our DFT code, r²SCAN single point with density of states (9 atoms, 11×11×11 k-mesh, 19×19×19 k-mesh for the density of states): 73 s on 16 vCPUs (AMD EPYC)."]}}